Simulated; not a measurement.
{"formula": "HfVCo4", "space_group": "F-43m", "property": "orbital make-up of the electronic states", "method": {"name": "r²SCAN, with Löwdin's projections of the states", "program": "our DFT code", "known_error": "In our tests on 61 crystals, our DFT code and VASP agreed within 0.05 eV on a centre and 1 point on a share nine times in ten, but another choice of orbitals often changes a share by 10 to 60% of itself, and typically moves a centre by 0.1 eV, or by 0.3 for an early metal's d and 0.7 for a metal's p."}, "notes": ["Our DFT code projects the states on free atoms' orbitals, made orthogonal by Löwdin's method, and our own script averages over energy, so counts and shares are approximate.", "A shell's centre is the mean energy of the middle 80% of its filled states, over all its element's atoms, and its marks are the means around their 10% and 90% points. Its count includes its share of the bonds, so a formally empty shell has one too.", "Energies are from the Fermi level, and states are counted down to −12 eV, or −17 for Hf 5d and V 3d. A shell may have gaps between its marks, so its centre is a mean and needn't be a level. Weight in a distant band can pull a mark far out, and the centre too.", "Densities of states are of both spins, and are converged to about 5%, except beside narrow peaks and in dips. Those at the Fermi level are averaged over about 0.1 eV, so beside a steep edge they take in its tail.", "The rest of the states lies in shells that aren't named, such as most elements' outer s, or in no orbital, as between the atoms. Most metals' empty p shells aren't projected on, so their neighbours' counts and shares take in part of that weight.", "These states are calculated without spin–orbit coupling, which would split Hf 5d.", "The remaining notes are on the crystal's structure and ground state.", "r²SCAN puts the magnetic metals Cr, Fe and Co too low in energy beside many of their compounds, so one that has been made can seem unstable, most of all where that element is among its competing phases.", "r²SCAN can give a metal moments that are too large, or that the real one lacks, and can choose the wrong order."], "values": {"filled_shells": {"Hf 5d": {"electrons_per_atom": 3.3, "centre_eV": -2.62, "lower_mark_eV": -4.9, "upper_mark_eV": -0.6}, "V 3d": {"electrons_per_atom": 3.9, "centre_eV": -1.43, "lower_mark_eV": -4.0, "upper_mark_eV": -0.3}, "Co 3d": {"electrons_per_atom": 7.8, "centre_eV": -2.55, "lower_mark_eV": -4.3, "upper_mark_eV": -0.8}}, "states_at_the_fermi_level_per_eV_per_atom": 0.85, "mean_states_per_eV_per_atom_in_ranges_from_the_fermi_level": {"−1.5 to 0 eV": 1.15, "−0.3 to 0 eV": 1.15, "0 to 0.3 eV": 0.8, "0 to 1.5 eV": 0.94}, "shares_at_the_fermi_level_percent": {"Co 3d": 79, "V 3d": 10, "Hf 5d": 5, "the rest": 5}, "states_at_the_fermi_level_per_eV_per_atom_of_its_element": {"Hf 5d": 0.26, "V 3d": 0.52, "Co 3d": 1.01}}, "structure": {"cell": {"a": 6.757}, "sites": [["Hf", "4a", 0, 0, 0], ["V", "4c", 0.25, 0.25, 0.25], ["Co", "16e", 0.6245, 0.6245, 0.6245]], "relaxed_in": "r²SCAN", "starting_structure": "a calculated one from the Alexandria database"}, "ground_state": {"method": "r²SCAN", "program": "our DFT code", "energy_above_hull_meV_per_atom": 79, "magnetic_order": "ferromagnetic"}, "notes_on_the_results": {"notes": ["Within 1.5 eV of the Fermi level the density of states, per eV and atom and averaged over about 0.1 eV, is highest (1.50) at +0.95 eV. Within 1.5 eV of the Fermi level it is lowest (0.26) at +1.30 eV."]}, "run_times": {"this_property": ["Our DFT code, r²SCAN single point with density of states (6 atoms, 9×9×9 k-mesh, 17×17×17 k-mesh for the density of states, spin-polarised): 96 s on 4 vCPUs (Intel Xeon)."]}}